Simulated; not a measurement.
{"formula": "Ag3Zn7", "space_group": "C2/m", "property": "relaxed structure and formation energy", "method": {"name": "r²SCAN", "program": "dft", "known_error": "On alloys and other crystals with few anions or none in our tests, it missed measured formation enthalpies by 0.05 eV per atom and volumes by 1.5% on average. Its competing phases and elements may have used any of our builds. Put on one zero, their energies agreed within 0.13 meV per atom in nine of ten, but about one magnetic run in fifty ended in another state."}, "notes": ["A learned potential took the relaxation's first steps, and DFT finished it. No distortion of lower symmetry was looked for, except any that an order of spins or orbitals brings, so the crystal may be unstable against one.", "The hull is built from a list of measured and predicted phases of these elements, in the same method. Most of those were relaxed by a learned potential and then loosely by DFT, which in a few left the potential's cell as it was.", "In our tests the cohesive energies of 22 transition metals missed by 0.4 eV per atom on average, and a compound carries its elements' errors in proportion.", "The states at the Fermi level are averaged over about 0.1 eV.", "A label such as Ag1 counts that element's sites, in the structure's order.", "The formation energy is relative to fcc Ag and hcp Zn.", "Our list of phases has no other structure of this formula, so none was compared."], "structure": {"cell": {"a": 14.157, "b": 3.914, "c": 5.521, "beta": 102.55}, "sites": [["Ag", "2a", 0, 0, 0], ["Ag", "4i", 0.1963, 0, 0.604], ["Zn", "2c", 0, 0, 0.5], ["Zn", "4i", 0.2007, 0, 0.1], ["Zn", "4i", 0.3992, 0, 0.1976], ["Zn", "4i", 0.4008, 0, 0.6984]], "relaxed_in": "r²SCAN", "before_relaxation": {"source": "a calculated one from the Alexandria database", "space_group": "C2/m", "cell": {"a": 14.144, "b": 3.953, "c": 5.711, "beta": 100.16}, "sites": [["Ag", "2a", 0, 0, 0], ["Ag", "4i", 0.1971, 0, 0.6094], ["Zn", "2c", 0, 0, 0.5], ["Zn", "4i", 0.2008, 0, 0.1014], ["Zn", "4i", 0.4011, 0, 0.1995], ["Zn", "4i", 0.4009, 0, 0.6968]]}}, "values": {"formation_energy_eV_per_atom": -0.005, "energy_above_hull_meV_per_atom": 39, "cohesive_energy_eV_per_atom": 1.9, "band_gap_eV": 0.0, "states_at_fermi_level_per_eV_per_atom": 0.22, "unenhanced_sommerfeld_coefficient_mJ_per_K2_per_mol_of_atoms": 0.53, "density_g_per_cm3": 8.69, "volume_Å3_per_atom": 14.93, "magnetic_order": "none", "dimensions_of_bonding": 3, "is_polar": false, "nearest_neighbours_Å": {"Ag–Zn": 2.71}, "neighbours": {"Ag1": "12 Zn at 2.75 to 2.78 Å [cuboctahedron]", "Ag2": "10 Zn at 2.71 to 2.83 Å and 2 Ag at 2.87 Å [cuboctahedron]", "Zn1": "4 Ag (2 at 2.71 and 2 at 2.76 Å) and 8 Zn (4 at 2.76 and 4 at 2.77 Å) [cuboctahedron]", "Zn2": "5 Ag at 2.73 to 2.80 Å and 7 Zn (3 at 2.74, 2 at 2.77 and 2 at 2.80 Å) [cuboctahedron]", "Zn3": "4 Ag (2 at 2.74 and 2 at 2.78 Å) and 8 Zn (3 at 2.74 and 5 at 2.76 Å) [cuboctahedron]", "Zn4": "5 Ag (2 at 2.74, 2 at 2.75 and 1 at 2.83 Å) and 7 Zn (3 at 2.76, 2 at 2.77 and 2 at 2.80 Å) [cuboctahedron]"}, "lowest_mixture_of_other_formulas": [{"formula": "AgZn2", "space_group": "Fd-3m", "share_of_atoms": 0.8, "formation_energy_eV_per_atom": -0.048, "structure_is_by_analogy": true}, {"formula": "AgZn5", "space_group": "P-62m", "share_of_atoms": 0.2, "formation_energy_eV_per_atom": -0.032, "structure_is_from": "OQMD"}], "energy_above_that_mixture_meV_per_atom": 39}, "notes_on_the_results": {"notes": ["The relaxed crystal is itself among the listed phases, one from Alexandria.", "No lower state came from starting with parallel spins."]}, "run_times": {"relaxation_and_ground_state": ["The learned potential PET-MAD, first guess at the structure, which DFT may not use (10 atoms): 11 s on 4 vCPUs (AMD EPYC).", "r²SCAN single point, 2 runs (10 atoms): 12 s (240 k-points, light settings) and 15 s (72 k-points, spin-polarised) on 4 vCPUs (AMD EPYC).", "r²SCAN single point, 3 runs (10 atoms): from 7 s (240 k-points, spin-polarised, light settings) to 11 s (648 k-points) on 16 vCPUs (AMD EPYC), summing to 27 s.", "r²SCAN relaxation, 2 runs (10 atoms): 14 s (288 k-points, 9 steps) and 15 s (648 k-points, 4 steps) on 16 vCPUs (AMD EPYC).", "r²SCAN single point with band energies (10 atoms, 336 k-points, bands at 431 k-points): 14 s on 16 vCPUs (AMD EPYC).", "Together these used 21 vCPU-minutes."]}}